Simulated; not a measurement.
{"formula": "Mg2Ga6Al", "space_group": "Amm2", "property": "relaxed structure and formation energy", "method": {"name": "r²SCAN", "program": "dft", "known_error": "On alloys and other crystals with few anions or none in our tests, it missed measured formation enthalpies by 0.05 eV per atom and volumes by 1.5% on average. Its competing phases and elements may have used any of our builds. Put on one zero, their energies agreed within 0.13 meV per atom in nine of ten, but about one magnetic run in fifty ended in another state."}, "notes": ["A learned potential took the relaxation's first steps, and DFT finished it. No distortion of lower symmetry was looked for, except any that an order of spins or orbitals brings, so the crystal may be unstable against one.", "The hull is built from a list of measured and predicted phases of these elements, in the same method. Most of those were relaxed by a learned potential and then loosely by DFT, which in a few left the potential's cell as it was.", "The states at the Fermi level are averaged over about 0.1 eV.", "A label such as Ga1 counts that element's sites, in the structure's order.", "The formation energy is relative to hcp Mg, α-Ga and fcc Al.", "Our list of phases has no other structure of this formula, so none was compared."], "structure": {"cell": {"a": 3.098, "b": 13.974, "c": 7.572}, "sites": [["Mg", "4d", 0, 0.1539, 0], ["Ga", "2a", 0, 0, 0.4214], ["Ga", "2b", 0.5, 0, 0.1396], ["Ga", "4d", 0, 0.1495, 0.63], ["Ga", "4e", 0.5, 0.1967, 0.3187], ["Al", "2b", 0.5, 0, 0.7763]], "relaxed_in": "r²SCAN", "before_relaxation": {"source": "a calculated one from the Alexandria database", "space_group": "Amm2", "cell": {"a": 2.966, "b": 14.448, "c": 7.975}, "sites": [["Mg", "4d", 0, 0.1573, 0], ["Ga", "2a", 0, 0, 0.4179], ["Ga", "2b", 0.5, 0, 0.129], ["Ga", "4d", 0, 0.1473, 0.6348], ["Ga", "4e", 0.5, 0.1924, 0.3217], ["Al", "2b", 0.5, 0, 0.785]]}}, "values": {"formation_energy_eV_per_atom": 0.038, "energy_above_hull_meV_per_atom": 145, "cohesive_energy_eV_per_atom": 2.63, "band_gap_eV": 0.0, "states_at_fermi_level_per_eV_per_atom": 0.32, "unenhanced_sommerfeld_coefficient_mJ_per_K2_per_mol_of_atoms": 0.77, "density_g_per_cm3": 5.0, "volume_Å3_per_atom": 18.21, "magnetic_order": "none", "dimensions_of_bonding": 3, "is_polar": true, "nearest_neighbours_Å": {"Ga–Ga": 2.62, "Ga–Al": 2.75, "Mg–Ga": 2.8}, "neighbours": {"Mg": "8 Ga at 2.80 to 2.94 Å, 2 Mg at 3.10 Å and 2 Al at 3.15 Å [anticuboctahedron]", "Ga1": "10 Ga (4 at 2.62 to 2.64 and 6 at 3.10 to 3.25 Å) and 2 Al at 3.10 Å [anticuboctahedron]", "Ga2": "6 Ga (2 at 2.64, 2 at 3.07 and 2 at 3.10 Å), 1 Al at 2.75 Å and 4 Mg at 2.85 Å", "Ga3": "7 Ga at 2.62 to 3.10 Å, 2 Mg at 2.80 and 2.92 Å and 2 Al at 2.83 Å", "Ga4": "9 Ga at 2.90 to 3.25 Å and 4 Mg (2 at 2.93 and 2 at 2.94 Å)", "Al": "7 Ga (1 at 2.75, 4 at 2.83 and 2 at 3.10 Å), 2 Al at 3.10 Å and 4 Mg at 3.15 Å"}, "lowest_mixture_of_other_formulas": [{"formula": "Mg2Ga5", "space_group": "I4/mmm", "share_of_atoms": 0.778, "formation_energy_eV_per_atom": -0.137, "structure_is_from": "the Materials Project"}, {"formula": "Al", "share_of_atoms": 0.111}, {"formula": "Ga", "share_of_atoms": 0.111}], "energy_above_that_mixture_meV_per_atom": 145}, "notes_on_the_results": {"notes": ["No moments survive from a start with parallel spins."]}, "run_times": {"relaxation_and_ground_state": ["The learned potential PET-MAD, first guess at the structure, which DFT may not use (9 atoms): 13 s on 4 vCPUs (AMD EPYC).", "r²SCAN single point, 4 runs (9 atoms): from 5 s (192 k-points, light settings) to 22 s (72 k-points, spin-polarised) on 4 vCPUs (AMD EPYC), summing to 50 s.", "r²SCAN relaxation, 2 runs (9 atoms): 14 s (240 k-points, 8 steps) and 58 s (540 k-points, 9 steps) on 16 vCPUs.", "r²SCAN single point with band energies (9 atoms, 288 k-points, bands at 247 k-points): 16 s on 16 vCPUs (AMD EPYC).", "Together these used 28 vCPU-minutes."]}}